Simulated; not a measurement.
{"fragment": "WOI", "formula": "WOI", "face": "W(110)", "about": "Part of a network of reactions for the thermal atomic layer deposition of W on itself. The slab was cut from the crystal at rev-vdW-DF2's lattice (a = 3.172 Å), and is 6.7 Å thick, with its lowest 50% of atoms held. In rev-vdW-DF2's tests of this slab with Cl, CO and an adatom, a finer k-mesh than the energies' moved an energy of adsorption by up to 0.04 eV (2.1%), a wider cell (where the site was the same) by 0.010 eV (0.5%), and more held layers by 0.02 eV (0.8%), where the percentages are of those energies' mean size.", "method": "Plane-wave PAW DFT. rev-vdW-DF2 made the structures and vibrations, from starts that learned potentials proposed, and r²SCAN+rVV10, optB88-vdW and RPBE are single points on those structures. optB88-vdW is close kin to rev-vdW-DF2, so their agreement shows little, and RPBE has no dispersion, so it binds large fragments too weakly. A star marks what is adsorbed. Each fragment is alone in its cell on a clean face, where a film that grows is crowded and rough. Energies are electronic, with no zero-point energy unless they say so. The slab is W64, with its lowest 32 atoms held, in a cell of 1.14 nm² by 22.5 Å, with a dipole correction. Its k-mesh is 3×3 for structures and 3×3 for energies, which are extrapolated from a Gaussian smearing of 0.2 eV. Each energy had a search for lower electronic states. rev-vdW-DF2's also tested for a magnet, and the other methods have spin only where it found one. Free molecules and solids were relaxed in rev-vdW-DF2 too, in cells and meshes of their own, and each method has one cutoff for them and the slab. Atoms count as bonded within 1.22 times the sum of their covalent radii plus 0.1 Å, and hollows of different stacking aren't told apart. Wavenumbers are with the slab held still, so by the reduced mass the stretch of a bond to one of its atoms is too low, by up to about half where that atom is much the lighter.", "search": "The learned potential PET-MAD relaxed 112 starts, which were made by docking it at random sites. It then tried 64 changes to the lowest. Another learned potential relaxed 144 more starts. DFT relaxed 5 of the proposed structures.", "known_errors": ["Against 9 binding energies of H, O and small molecules on Ru, Rh and Ir, derived from measurements, the mean absolute error was 0.33 eV (29% of the mean size) in rev-vdW-DF2, 0.49 (43%) in r²SCAN+rVV10, 0.33 (29%) in optB88-vdW and 0.29 (25%) in RPBE. In rev-vdW-DF2, all of them were too strong. RPBE's error is mostly that of NH₃ and two alkanes, which it binds too weakly or not at all. In rev-vdW-DF2, 7 differences between them of over 0.2 eV (0.61 on average) were 25% off, and 100% had the right sign. So rev-vdW-DF2 missed our pass mark (0.2 eV and 25%, with differences under 50% off and 85% right in sign). Trends between faces are barely tested. No measured case had a halogen, a precursor or a large ligand, or was on Mo or a compound.", "In all 26 whole reactions that were checked against tabulated enthalpies (of metal halides, carbonyls and RuO₄), all four methods put the way from the gaseous precursor to the film too far uphill, by a mean 1.6 to 1.9 eV a molecule (47% to 57% of the mean size). Their spread doesn't show this error, and how it's shared among the steps is unknown.", "A random 75 early fragments were searched again, about three times as hard and from another seed. In rev-vdW-DF2 that found a state over 0.1 eV lower (3% of a mean formation energy) in 6 of them, by at most 0.8 eV. The larger ones among them had had about 50 to 65 starts on PET-MAD, where later ones have 112."], "first_starts_that_became_something_else_on_PET-MAD": {"WO* + I*": 17, "W* + I* + O*": 2}, "adsorption_energy_eV": {"reaction": "WOI(g) → WOI*", "unpaired_electrons_in_the_gas": 3, "rev-vdW-DF2": -6.93, "r²SCAN+rVV10": -7.05, "optB88-vdW": -6.82, "RPBE": -5.54, "range": "1.51 eV, 23% of their mean size (0.23 eV without RPBE)", "signs": "agree"}, "formation_energy_eV": {"reaction": "W(solid) + HI(g) + H2O(g) → WOI* + 1.5 H2(g)", "rev-vdW-DF2": -2.83, "r²SCAN+rVV10": -2.99, "optB88-vdW": -3.02, "RPBE": -2.14, "range": "0.88 eV, 32% of their mean size (0.19 eV without RPBE)", "signs": "agree"}, "desorption": {"about": "Whole, by detailed balance with an ideal gas, assuming that every collision sticks with no barrier, on 15 sites a nm². It may react sooner. The adsorbate's atoms vibrate harmonically on a rigid slab, with imaginary modes and those under 50 cm⁻¹ raised to that, which understates the entropy of what is loosely bound.", "°C": [200, 300, 400], "rev-vdW-DF2_zero_point_change_on_adsorbing_eV": 0.04, "free_energy_of_adsorption_at_10_Pa_eV": {"rev-vdW-DF2": [-5.41, -5.1, -4.8], "r²SCAN+rVV10": [-5.53, -5.22, -4.92], "optB88-vdW": [-5.3, -4.99, -4.69], "RPBE": [-4.01, -3.71, -3.4]}, "log10_rate_constant_per_s": {"rev-vdW-DF2": [-53.9, -41.2, -32.4], "r²SCAN+rVV10": [-55.2, -42.3, -33.3], "optB88-vdW": [-52.8, -40.3, -31.5], "RPBE": [-39.1, -29.0, -21.9], "range": [16.1, 13.3, 11.4], "range_without_RPBE": [2.4, 2.0, 1.8]}}, "in_rev-vdW-DF2": {"bonded": "W to 4 W; I to 1 W; O to 1 W", "bonds_to_the_slab_Å": {"W1–W(s)": [2.56, 2.56, 2.82, 2.96], "I2–W(s)": [2.9], "O3–W(s)": [1.99]}, "own_bonds_Å": {"W1–I2": 2.75, "W1–O3": 1.87}, "bader_charge_e": -0.79, "bader_charges_e": {"W1": 0.63, "I2": -0.4, "O3": -1.02}, "work_function_eV": {"clean": 5.02, "with_it": 4.76}, "d_band_centre_of_the_bonded_atoms_when_clean_eV": 0.0, "largest_move_of_a_slab_atom_Å": 0.24, "wavenumbers_cm-1": "33 57 93 97 147 188 220 416 662", "poses_and_their_eV_above_it_on_the_structures_mesh": [["W to 4 W; I to 1 W; O to 1 W", 0.0], ["W to 4 W; I to 3 W; O to 1 W", 0.2], ["W to 4 W; I to 3 W; O to 2 W", 0.32], ["W to 3 W; I to 2 W; O to 1 W", 0.51]], "structure_Å": "W1 0.00 0.00 1.98; I2 2.09 -1.48 3.00; O3 -1.51 1.07 2.19; W(s) -0.87 -1.37 0.00; W(s) -1.81 1.28 0.24; W(s) 1.88 -1.33 0.11; W(s) 1.00 1.28 0.00"}, "run_times": ["a search for a fragment's poses with the learned potential PET-MAD (67 atoms): 204 s on 16 vCPUs (Intel Xeon).", "relaxations with a learned potential, and not DFT (67 atoms): 18 s on one shared H100.", "rev-vdW-DF2 relaxation of a slab, 6 runs (64 to 67 atoms): 78 to 339 s each on 16 vCPUs (AMD EPYC, Intel Xeon).", "rev-vdW-DF2 single point on a slab, with a search for lower electronic states, 3 runs (64 to 67 atoms): 35 to 337 s each on 16 vCPUs (AMD EPYC).", "r²SCAN+rVV10 single point on a slab, with a search for lower electronic states, 2 runs (64 to 67 atoms): 131 to 196 s each on 16 vCPUs (AMD EPYC, Intel Xeon).", "optB88-vdW single point on a slab, with a search for lower electronic states, 2 runs (64 to 67 atoms): 75 to 171 s each on 16 vCPUs (AMD EPYC, Intel Xeon).", "RPBE single point on a slab, with a search for lower electronic states, 2 runs (64 to 67 atoms): 36 to 77 s each on 16 vCPUs (AMD EPYC, Intel Xeon).", "rev-vdW-DF2 force constants of an adsorbate by finite differences in the DFT code (67 atoms): 1,254 s on 16 vCPUs (Intel Xeon)."]}